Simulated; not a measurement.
{"formula": "Sc5Ni4Ru", "space_group": "P4/mmm", "property": "orbital make-up of the electronic states", "method": {"name": "r²SCAN, with Löwdin's projections of the states", "program": "our DFT code", "known_error": "In our tests on 61 crystals, our DFT code and VASP agreed within 0.05 eV on a centre and 1 point on a share nine times in ten, but another choice of orbitals often changes a share by 10 to 60% of itself, and typically moves a centre by 0.1 eV, or by 0.3 for an early metal's d and 0.7 for a metal's p."}, "notes": ["Our DFT code projects the states on free atoms' orbitals, made orthogonal by Löwdin's method, and our own script averages over energy, so counts and shares are approximate.", "A shell's centre is the mean energy of the middle 80% of its filled states, over all its element's atoms, and its marks are the means around their 10% and 90% points. Its count includes its share of the bonds, so a formally empty shell has one too.", "Energies are from the Fermi level, and states are counted down to −12 eV, or −17 for Sc 3d. A shell may have gaps between its marks, so its centre is a mean and needn't be a level. Weight in a distant band can pull a mark far out, and the centre too.", "Densities of states are of both spins, and are converged to about 5%, except beside narrow peaks and in dips. Those at the Fermi level are averaged over about 0.1 eV, so beside a steep edge they take in its tail.", "The rest of the states lies in shells that aren't named, such as most elements' outer s, or in no orbital, as between the atoms. Most metals' empty p shells aren't projected on, so their neighbours' counts and shares take in part of that weight.", "The d shell of Sc is wide enough to take in part of the neighbours' states, so its weight in the filled states and at the Fermi level can be too high."], "structure": {"cell": {"a": 3.165, "c": 15.719}, "sites": [["Sc", "1a", 0, 0, 0], ["Sc", "2g", 0, 0, 0.1993], ["Sc", "2g", 0, 0, 0.4004], ["Ni", "2h", 0.5, 0.5, 0.1004], ["Ni", "2h", 0.5, 0.5, 0.2975], ["Ru", "1d", 0.5, 0.5, 0.5]], "relaxed_in": "r²SCAN", "starting_structure": "a calculated one from the Alexandria database"}, "values": {"filled_shells": {"Sc 3d": {"electrons_per_atom": 1.9, "centre_eV": -2.18, "lower_mark_eV": -3.7, "upper_mark_eV": -0.5}, "Ni 3d": {"electrons_per_atom": 8.9, "centre_eV": -2.06, "lower_mark_eV": -2.9, "upper_mark_eV": -1.2}, "Ru 4d": {"electrons_per_atom": 7.6, "centre_eV": -2.09, "lower_mark_eV": -3.4, "upper_mark_eV": -1.0}}, "states_at_the_fermi_level_per_eV_per_atom": 0.59, "mean_states_per_eV_per_atom_in_ranges_from_the_fermi_level": {"−1.5 to 0 eV": 0.77, "−0.3 to 0 eV": 0.6, "0 to 0.3 eV": 0.59, "0 to 1.5 eV": 0.84}, "shares_at_the_fermi_level_percent": {"Sc 3d": 39, "Ni 3d": 33, "Ru 4d": 4, "the rest": 25}, "states_at_the_fermi_level_per_eV_per_atom_of_its_element": {"Sc 3d": 0.46, "Ni 3d": 0.48, "Ru 4d": 0.22}}, "ground_state": {"method": "r²SCAN", "program": "our DFT code", "energy_above_hull_meV_per_atom": 5, "magnetic_order": "none"}, "notes_on_the_results": {"notes": ["Within 1.5 eV of the Fermi level the density of states, per eV and atom and averaged over about 0.1 eV, is highest (1.61) at the lower end of that range. Within 1.5 eV of the Fermi level it is lowest (0.54) at −0.80 eV."]}, "run_times": {"this_property": ["Our DFT code, r²SCAN single point with density of states (10 atoms, 363 k-points, 2,205-point k-mesh for the density of states): 11 s on 16 vCPUs (AMD EPYC)."]}}